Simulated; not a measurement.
{"formula": "Np2C3", "space_group": "I-43d", "property": "core-level shift in X-ray photoemission", "of": {"line": "Np 4f", "reference": "NpN without moments, in space group 225"}, "method": {"name": "r²SCAN without spin–orbit coupling, with a core electron lifted to the Fermi level on one atom in a supercell of 40 atoms, and the valence electrons relaxed (ΔSCF). Our own script subtracts the reference crystal's result", "program": "VASP 6.6.1", "known_error": "We have set no line of Np against a measurement, and it may miss by more than other elements' did. Our only tests on magnets were ten lines of Fe, Co, Ni, NiO, Co₃Sn₂S₂, CuBi₂O₄ and VN (to which r²SCAN gives moments), of which divalent Cu's lay 1.5 eV below the measured one, and the others from 0.7 below to 0.4 above, while in ionic oxides without moments most lines were about 1 eV too high."}, "notes": ["The f states of Np are treated as ordinary bands, without spin–orbit coupling or a correction for their correlation. If they lie at the Fermi level, both the hole's screening and the energy, which is counted from there, are less sure than usual.", "A positive shift is a higher binding energy than the reference's. The initial-state part is from the level's depth in the ground state, and the screening part is positive where the hole is screened less well than in the reference. Satellites, vibrations and surfaces are left out.", "The level's depth is from the crystal's own cell, and the screening part from two runs of the supercell with the same settings, with the hole and without. There the hole's atom is a species of its own, and the others may have softer PAW files.", "The remaining notes are on the crystal's structure and ground state.", "A partly filled 5f shell has several states in r²SCAN, and a calculation can end in one that is up to 0.1 eV per atom above the lowest, with another gap and another ranking of the magnetic orders. In our tests, r²SCAN's volumes for metals with moments on uranium, plutonium or americium ran from 6% too small to 15% too large.", "The ground state's moments on neptunium are the spins alone, without the orbital moments that spin–orbit coupling brings. The real moments on neptunium, and their order, may be quite different, and in many such metals they vanish.", "DFT can miss strong correlation in the 5f bands of neptunium, so the real states at the Fermi level may be quite different.", "r²SCAN can give a metal moments that are too large, or that the real one lacks, and can choose the wrong order."], "caution": "The crystal's structure or ground state is in some doubt; see the notes after the results.", "structure": {"cell": {"a": 8.235}, "sites": [["Np", "16c", 0.0481, 0.0481, 0.0481], ["C", "24d", 0.291, 0, 0.25]], "relaxed_in": "r²SCAN", "starting_structure": "a calculated one from the Materials Project"}, "values": {"binding_energy_shift_eV": -1.35, "initial_state_part_eV": -1.74, "screening_part_eV": 0.39, "counted_from": "the Fermi level", "reference_counted_from": "the Fermi level"}, "ground_state": {"method": "r²SCAN", "program": "our DFT code", "energy_above_hull_meV_per_atom": 0, "magnetic_order": "antiferromagnetic"}, "notes_on_the_results": {"notes": ["Only the shift is given, since we have no measured line of the reference to set a scale.", "The spins were started in the crystal's antiferromagnetic order. The reference, NpN without moments, is calculated with no moments allowed, so any shift includes what the moments themselves do. The calculated moment on Np, if it is real, would split the line into a multiplet. That is left out, since the level is averaged over both spins, so a spectrum's tallest peak may lie elsewhere. The hole changes its atom's valence moment from 2.9 to 4.6 μB. A real line then has satellites, and this is the energy of its best screened part.", "A real line of Np is often split, since a hole can change the filling of the f shell or couple to it, and this gives only one energy for it. The shell needn't screen the hole here as it does in the reference, which can itself shift the line by 1 eV or more.", "The reference was calculated at its structure as relaxed in r²SCAN with moments.", "The remaining notes are on the crystal's structure and ground state.", "In its magnetic order, a distortion strains the crystal by up to 0.8% and shifts atoms by up to 0.03 Å, which is averaged out in the structure that is given."]}, "run_times": {"this_property": ["VASP, r²SCAN ground state with its core levels, 2 runs: 30 s (2 atoms, 19×19×19 k-mesh) and 33 min (20 atoms, 7×7×7 k-mesh, spin-polarised) on 16 vCPUs.", "VASP, r²SCAN ΔSCF core-level binding energy from a ground state and a core-hole run, 2 runs: 18 min (32 atoms, 4×4×4 k-mesh) and 3.9 h (40 atoms, 48 k-points, spin-polarised) on 16 vCPUs.", "Together these used 76 vCPU-hours.", "Its runs, timed or not, include those on its reference."]}}